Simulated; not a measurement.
{"formula": "CaBr2", "space_group": "Pnnm", "property": "relaxed structure and ground state", "method": {"name": "BLYP", "program": "dft", "in_general": "The crystal is relaxed with density functional theory in a plane-wave PAW code, using BLYP, a GGA functional, with spin. DFT starts from a learned potential's guess (PET-MAD or PET-OMat) where that lies near the starting structure, and from the starting structure too where the guess goes far. A few collinear magnetic orders are tried wherever a moment survives, and the relaxation keeps the starting symmetry unless such an order lowers it. All this is at 0 K, for perfectly ordered crystals, without zero-point energy, spin–orbit coupling, a Hubbard U or long-range dispersion forces."}, "structure": {"cell": {"a": 6.954, "b": 7.002, "c": 4.447}, "sites": [["Ca", "2a", 0, 0, 0], ["Br", "4g", 0.2986, 0.3077, 0]], "relaxed_in": "BLYP", "starting_structure": "a measured one from the Crystallography Open Database", "before_relaxation": {"space_group": "Pnnm", "cell": {"a": 6.584, "b": 6.871, "c": 4.342}, "sites": [["Ca", "2a", 0, 0, 0], ["Br", "4g", 0.275, 0.325, 0]]}}, "values": {"volume_Å3_per_atom": 36.09, "density_g_per_cm3": 3.07, "formation_energy_eV_per_atom": -2.165, "band_gap_eV": 4.36, "least_direct_gap_eV": 4.36, "magnetic_order": "none"}, "measured": ["Measured at an unlisted temperature: a = 6.584 Å, b = 6.871 Å and c = 4.342 Å (Brackett et al., Journal of Inorganic and Nuclear Chemistry 25, 1295, 1963; COD 4031227). The relaxed volume is 10.2% larger. In the measured cell, the relaxed fractional coordinates put every atom within 0.20 Å of its measured place."], "notes_on_the_results": {"notes": ["Relaxed CaBr₂: space group Pnnm, which is within 0.1 Å of space group P4_2/mnm, 6 atoms in the primitive cell, 36.09 Å³ per atom, 3.07 g/cm³", "Neighbours: Ca has 6 Br (4 at 2.95 and 2 at 2.99 Å) [CaBr₆ octahedron, angles 82 to 98°]. Br has 3 Ca (2 at 2.95 and 1 at 2.99 Å).", "Formation energy: −2.165 eV per atom, from fcc Ca (space group Fm-3m) and solid Br₂ (space group Cmce).", "Magnetism: no moments survive from a start with parallel spins.", "Band gap (BLYP): 4.36 eV, direct, at Γ."]}, "run_times": {"this_calculation": ["BLYP single point (6 atoms, 48 k-points, spin-polarised): 7 s on 4 vCPUs (Intel Xeon).", "BLYP relaxation, 3 runs (6 atoms): from 8 s (48 k-points, 2 steps) to 13 s (180 k-points, 2 steps) on 4 vCPUs (Intel Xeon), summing to 34 s.", "BLYP single point with band energies, 2 runs (6 atoms, 48 k-points): 6 s (bands at 4 k-points) and 12 s (bands at 84 k-points) on 4 vCPUs (Intel Xeon).", "Together these used 3.9 vCPU-minutes."]}}